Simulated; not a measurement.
{"formula": "Zr3Pd2Zn", "space_group": "P4/mmm", "property": "plasma frequency and Fermi velocity", "method": {"name": "r²SCAN", "program": "The DFT code and BoltzTraP2 26.3.1", "known_error": "In our tests on 28 metals, its plasma frequencies missed the measured ones by 13% in the median and were mostly too high, most of all in the magnets Fe and FeSn, at 1.7 and 2.6 times the measured."}, "notes": ["BoltzTraP2 interpolated the bands from 440 irreducible k-points. The sums over the Fermi surface are at 300 K, without spin–orbit coupling. The plasma frequency is Drude's, unscreened. All electrons are taken to have one mean free path λ, which isn't calculated. Correlations that make electrons heavier are left out."], "structure": {"cell": {"a": 3.42, "c": 9.479}, "sites": [["Zr", "1a", 0, 0, 0], ["Zr", "2g", 0, 0, 0.335], ["Pd", "2h", 0.5, 0.5, 0.1664], ["Zn", "1d", 0.5, 0.5, 0.5]], "relaxed_in": "r²SCAN", "starting_structure": "a calculated one from the Alexandria database"}, "values": {"plasma_frequency_eV": 4.17, "rms_fermi_velocity_1e5_m_per_s": 3.7, "resistivity_times_mean_free_path_1e-16_ohm_m2": 11.7, "lowest_plasma_frequency_eV": 3.64, "highest_plasma_frequency_eV": 4.42, "resistivity_times_mean_free_path_along_best_axis_1e-16_ohm_m2": 10.8, "resistivity_times_mean_free_path_along_worst_axis_1e-16_ohm_m2": 14.0}, "ground_state": {"method": "r²SCAN", "program": "dft", "energy_above_hull_meV_per_atom": 75, "magnetic_order": "none"}, "notes_on_the_results": {"notes": ["The plasma frequency is 4.42 eV in the ab plane and 3.64 along c, with a root mean square of 4.17. On their own k-mesh, these sums have 0.90 states per eV and atom at the Fermi level.", "The resistivity times λ is 10.8 × 10⁻¹⁶ Ω m² in the ab plane and 14.0 along c, with a harmonic mean of 11.7."]}, "run_times": {"this_property": ["r²SCAN single point with band energies, 4 runs (6 atoms, 384 k-points): from 10 s (bands at 84 k-points) to 21 s (bands at 320 k-points) on 4 vCPUs (AMD EPYC), summing to 53 s.", "r²SCAN single point with band energies (6 atoms, 384 k-points, bands at 440 k-points): 8 s on 16 vCPUs (AMD EPYC).", "BoltzTraP2, band interpolation and Boltzmann transport, 3 runs (6 atoms, 5 bands): from 4 s (84 irreducible k-points) to 6 s (440 irreducible k-points) on 4 vCPUs (AMD EPYC), summing to 14 s.", "Together these used 6.6 vCPU-minutes."]}}